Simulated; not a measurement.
{"formula": "Tl2CrO4", "space_group": "C2/m", "property": "electronic permittivity and Born charges", "method": {"name": "HSE06 perturbation theory, with the ions held, on the structure from r²SCAN", "program": "dft", "known_error": "In our tests of HSE06 on 19 crystals without moments, the electronic permittivity was typically 2% from the measured one, and at worst 35% too low."}, "notes": ["The indices and the reflectance, at normal incidence, hold well below the gap and above the vibrations, and the polarisability is by Clausius and Mossotti's relation. A single permittivity is a mean over directions, and the single index and the reflectance follow from the mean electronic permittivity. The principal indices are listed lowest first, and the birefringence is their spread.", "Tensors have x along a and y in the plane of a and b, and a Born tensor is that of the atom at its site's listed position, with a row for each direction of the field. An element's sites are numbered in the structure's order.", "The structure's stability wasn't tested in HSE06.", "The values leave out spin–orbit coupling.", "The remaining notes are on the crystal's structure and ground state.", "The gap in r²SCAN is typically 20 to 30% too narrow, by our tests."], "values": {"electronic_permittivity": 4.35, "refractive_index": 2.09, "principal_refractive_indices": [2.035, 2.075, 2.149], "birefringence": 0.115, "reflectance_below_the_gap": 0.124, "electronic_polarisability_Å3_per_formula_unit": 15.7, "electronic_permittivity_tensor": [[4.25, 0, 0.08], [0, 4.62, 0], [0.08, 0, 4.2]], "born_charges_e": [{"site": "Tl1", "mean": 1.87, "tensor": [[1.97, 0, 0.23], [0, 1.99, 0], [0.41, 0, 1.66]]}, {"site": "Tl2", "mean": 2.02, "tensor": [[1.83, 0, -0.31], [0, 2.41, 0], [-0.43, 0, 1.81]]}, {"site": "Tl3", "mean": 1.93, "tensor": [[1.87, 0, 0.08], [0, 1.77, 0], [-0.01, 0, 2.16]]}, {"site": "Tl4", "mean": 1.85, "tensor": [[1.95, 0, -0.05], [0, 1.56, 0], [0.12, 0, 2.04]]}, {"site": "Cr1", "mean": 2.89, "tensor": [[2.8, 0, -0.1], [0, 3.1, 0], [0.1, 0, 2.76]]}, {"site": "Cr2", "mean": 3.04, "tensor": [[2.9, 0, 0.15], [0, 3.41, 0], [-0.24, 0, 2.81]]}, {"site": "O1", "mean": -1.46, "tensor": [[-1.87, 0, 1.19], [0, -0.63, 0], [1.17, 0, -1.88]]}, {"site": "O2", "mean": -1.48, "tensor": [[-2.21, 0, -1.22], [0, -0.71, 0], [-1.05, 0, -1.52]]}, {"site": "O3", "mean": -1.64, "tensor": [[-2.84, 0, -0.79], [0, -0.76, 0], [-0.92, 0, -1.33]]}, {"site": "O4", "mean": -1.7, "tensor": [[-2.62, 0, 0.88], [0, -0.69, 0], [1.02, 0, -1.79]]}, {"site": "O5", "mean": -1.86, "tensor": [[-0.93, 0.06, 0.12], [0.05, -2.97, -1.37], [0.07, -1.06, -1.68]]}, {"site": "O6", "mean": -1.79, "tensor": [[-0.95, 0.16, -0.15], [0.12, -2.75, 1.07], [-0.15, 0.97, -1.68]]}]}, "structure": {"cell": {"a": 12.757, "b": 5.795, "c": 14.706, "beta": 113.42}, "sites": [["Tl", "4i", 0.0058, 0, 0.1331], ["Tl", "4i", 0.1225, 0, 0.6323], ["Tl", "4i", 0.3174, 0, 0.8875], ["Tl", "4i", 0.4228, 0, 0.6133], ["Cr", "4i", 0.2235, 0, 0.3615], ["Cr", "4i", 0.3604, 0, 0.1419], ["O", "4i", 0.1723, 0, 0.4475], ["O", "4i", 0.2264, 0, 0.0641], ["O", "4i", 0.3637, 0, 0.4136], ["O", "4i", 0.4432, 0, 0.0796], ["O", "8j", 0.1106, 0.2647, 0.7889], ["O", "8j", 0.1782, 0.2328, 0.2915]], "relaxed_in": "r²SCAN", "starting_structure": "a measured one from the Crystallography Open Database"}, "ground_state": {"method": "r²SCAN", "program": "dft", "energy_above_hull_meV_per_atom": 0, "magnetic_order": "none"}, "run_times": {"this_property": ["HSE06 single point (28 atoms, 15 k-points): 28 s on 16 vCPUs (Intel Xeon).", "HSE06 DFPT permittivity and Born charges with their ground state (28 atoms, 15 k-points, further k-points of its own for the field's response): 66 s on 32 vCPUs (AMD EPYC).", "Together these used 43 vCPU-minutes."]}}